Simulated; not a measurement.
{"property": "capture of carriers at a defect's level", "host": "4H-SiC", "formula": "SiC", "space_group": "P6_3mc", "defect": "Sc on a site of Si next to vanadium (V, which isn't a vacancy) on a site of Si", "symbol": "Sc_Si–V_Si", "level": "(-1/-2)", "lies_on": "the quasi-cubic site of Si and the quasi-cubic site of Si", "series": ["Capture at the levels of Sc_Si–V_Si in 4H-SiC", "Capture at the (-1/-2) level of Sc_Si in 4H-SiC, alone and with a neighbouring defect", "Capture at the (-1/-2) level of V_Si in 4H-SiC, alone and with a neighbouring defect"], "method": "Every value is calculated by DFT, and not measured, in our plane-wave PAW DFT code. Each is under its method's name: the screened hybrid HSE06; DD-r²SCAN, which is r²SCAN with a share of 1/ε∞ = 0.151 of unscreened exact exchange; the middle-range hybrid HISS; or plain r²SCAN, whose gap is too narrow. The cell has 160 sites, on r²SCAN's lattice, with a shifted 2×2×2 k-mesh and smooth cutoffs centred on 390 eV (HSE06, DD-r²SCAN, HISS and r²SCAN). Each charge's start came from a search of many sites, shapes and spins in r²SCAN and HSE06, on an earlier build. HSE06 relaxed those starts. To find two states that a downhill path joins, one charge's structure is then given the other charge and relaxed. Each method relaxed both states at those spins, and followed each along the line through the minima, with closed shells kept unpolarised. Lower electronic states were searched for at both minima's structures, and not at the other points. The points take a looser SCF tolerance than the default, which moved a test's energy by under 0.2 meV. Where the carrier leaves its orbital on the defect, the difference of the two curves is extended as a straight line. Levels have Kumagai and Oba's correction (Phys. Rev. B 89, 195205), and count from that method's own band edges. The ions beyond the cell are added, as a second vibration that a point charge displaces, to the relaxation energies, Huang–Rhys factors, light, barriers and cross-sections. Cross-sections follow Alkauskas, Yan and Van de Walle (Phys. Rev. B 90, 075202), on each method's anharmonic curves. All take HSE06's electron–phonon coupling with the bands within 26 meV of the edge, uncorrected for the cell's charge, and a point charge's Sommerfeld factor at HSE06's harmonic mean mass. That analysis is by our own code. There is no spin–orbit coupling, dispersion term, vibrational entropy or narrowing of the gap by vibrations.", "lab_check": {"result": "This kind missed most of the marks that were set before it was compared with measurements. Only its levels passed. The figures are HSE06's, mostly for Si, Ge and GaN, and no gate oxide or silicon nitride was checked.", "levels": "Passed in HSE06 and DD-r²SCAN, and missed in the other two. 55 of 57 were found, and missed by 0.13 eV on average (10% of the gap), and by up to 0.67. DD-r²SCAN's missed by 0.13, HISS's by 0.18 and r²SCAN's by 0.28. Differences within a host missed by 0.14 eV, which is 90% of their mean size, though those over 0.2 eV had the right sign in 93% of pairs. The only three in oxides (Ga₂O₃ and ZnO) were all about 0.4 eV too shallow (34 to 71% of their depth). HSE06's gaps of GaN and AlN are 8% too narrow, and the other hybrids' 5 to 16% too wide. Oxides' gaps may be further off.", "relaxation_energies": "Missed. 20 were too large by 0.17 eV on average (53% of the measured mean), as an offset and not a factor, and the other hybrids' were larger still. In GaN about 0.07 eV of that comes from how the measured ones are defined. Changes within a host were good to 28%, and those over 0.1 eV had the right sign in 96% of pairs. Ten phonon energies were 37% too low, largely as they leave out the ions beyond the cell.", "light": "Missed. All 16 energies were too low, by 0.45 eV on average (17%; DD-r²SCAN's missed by 12% and HISS's by 11%) and by up to 1.3 in ZnO, though changes over 0.2 eV within a host all had the right sign. Ten widths in GaN were within 11% on average, but their order was unreliable.", "cross_sections": "Missed badly. 30 of 44 got a value. The 16 that release under three times their relaxation energy were off by a median factor of 10, and by up to 10⁵. The other 14 were off by a median factor of about 6,000, and by up to 10¹⁰ or more, nearly all too low, as were all 7 at attractive centres.", "barriers": "Missed. The cross-sections' own had a value for only 11, which missed by 0.02 eV on average, or as much as their size. Of the 16 classical barriers on the curves, 8 were under 0.1 eV, and the rest were 0.12 to 2.3 eV. So a high barrier or a small cross-section here doesn't show that the real capture is slow."}, "known_error": "A random sample, of 69 levels of 25 defects, was repeated in HSE06 in a cell about twice as large, at one k-point. In gaps over 2 eV the levels moved by 0.3% of the gap on average, the relaxation energies by 1.5% of their mean and the barriers by 5% of theirs. In narrower gaps those were 1.3%, 7% and 27%, the last mostly in a few cases. Cross-sections typically moved under twofold, but at worst by over 10⁵ (in Ge). By the later, fuller set of those repeats, about one in nine distances between the minima, and one in seven Huang–Rhys factors, moved by 10% or more. Searching 26 crossings in all coordinates changed their barriers by about 20% of their mean, and lowered 5 by over 0.1 eV. In a small cell, VASP's HSE06 repeated 172 sums of the two relaxation energies to 0.3% of their mean in the wider gaps, and to 0.5% in the narrower. In one more it ended in another electronic state, and was 55% higher. A barrier that rests on an extended curve is rough. Searching 61 defects again, with three times the random moves, found a lower state at 7 of their 183 stable charges (4%).", "definitions": "Q is the mass-weighted distance along the straight line from the higher charge's minimum (x = 0) to the lower's (x = 1). A charge's relaxation energy is its energy at the other's structure above its own minimum. Its phonon energy is from the cell's curvature along Q about that minimum, and its Huang–Rhys factor counts the phonons in its relaxation. A barrier on the curves is the least classical energy at which the two states meet, with the carrier at its band's edge. Tunnelling or a crossing off the line can make a real activation energy far lower, and a repulsive centre's field adds to it. Marcus's is (released − λ)²/4λ, for the mean relaxation energy λ, where the two are within twofold. A capture is inverted if it releases more than the final charge's relaxation energy. Light's energies are vertical ones, between the level and that band's edge. They're given where they lie in the gap and both charges keep the carrier on the defect, and don't show that it glows. A width is at half height, for a Gaussian. It takes one vibration along the line for all those in the cell, and so is narrower than they would give wherever soft and stiff ones both take part. A cross-section is for direct capture by many phonons alone, into one final structure, and is the coefficient over √(3kT/m), with the density-of-states mass. It leaves out capture through excited or hydrogen-like states, other vibrations, Auger capture and light, so a real one can be far larger. The carrier is taken to be in its band, though many oxides trap holes by themselves. A host's atom between the sites, with an empty site beside it, has sometimes just swung aside by about 1 Å, with its bonds whole. A small v is a vacancy.", "notes_with_values_in_HSE06_unless_they_name_another_method": ["Some of these results are doubtful; see the notes after them."], "band_gap_eV": {"HSE06": 3.14, "DD-r²SCAN": 3.5, "HISS": 3.68, "r²SCAN": 2.61}, "level_above_valence_band_eV": {"HSE06": 2.7, "DD-r²SCAN": 2.78, "HISS": 2.74, "r²SCAN": 2.48}, "distance_between_the_minima_u½Å": {"HSE06": 0.74, "DD-r²SCAN": 0.73, "HISS": 0.75, "r²SCAN": 0.69}, "longest_move_of_an_atom_Å": {"HSE06": 0.12, "DD-r²SCAN": 0.12, "HISS": 0.12, "r²SCAN": 0.11}, "part_of_each_relaxation_energy_from_ions_beyond_the_cell_eV": 0.09, "states": [{"charge": -1, "net_spin_μB": 1, "structure_in_HSE06": "One Sc lies on a 4-fold site of Si, with 4 C at 2.10 to 2.14 Å. One V lies on a 4-fold site of Si, with 4 C at 1.87 to 2.00 Å. Those two atoms are 3.09 Å apart.", "relaxation_energy_eV": {"HSE06": 0.42, "DD-r²SCAN": 0.42, "HISS": 0.48, "r²SCAN": 0.35}, "phonon_energy_meV": {"HSE06": 73, "DD-r²SCAN": 74, "HISS": 78, "r²SCAN": 69}, "Huang_Rhys_factor": {"HSE06": 5.2, "DD-r²SCAN": 5.2, "HISS": 5.7, "r²SCAN": 4.5}}, {"charge": -2, "net_spin_μB": 2, "structure_in_HSE06": "One Sc lies on a 4-fold site of Si, with 4 C at 2.07 to 2.14 Å. One V lies on a 4-fold site of Si, with 4 C at 1.96 to 2.06 Å. Those two atoms are 3.12 Å apart.", "relaxation_energy_eV": {"HSE06": 0.4, "DD-r²SCAN": 0.41, "HISS": 0.47, "r²SCAN": 0.34}, "phonon_energy_meV": {"HSE06": 69, "DD-r²SCAN": 70, "HISS": 74, "r²SCAN": 66}, "Huang_Rhys_factor": {"HSE06": 5.3, "DD-r²SCAN": 5.3, "HISS": 5.9, "r²SCAN": 4.5}}], "electron_capture": {"reaction": "Sc_Si–V_Si(-1) + e⁻ → Sc_Si–V_Si(-2)", "centre": "repulsive", "energy_released_eV": {"HSE06": 0.44, "DD-r²SCAN": 0.72, "HISS": 0.94, "r²SCAN": 0.12}, "barrier_on_the_curves_eV": {"HSE06": 0.0, "DD-r²SCAN": 0.06, "r²SCAN": 0.04}, "Marcus's_barrier_eV": {"HSE06": 0.0, "DD-r²SCAN": 0.06, "HISS": 0.12, "r²SCAN": 0.04}, "emitted_light_eV": {"DD-r²SCAN": 0.31, "HISS": 0.47}, "absorbed_light_that_frees_the_carrier_eV": {"HSE06": 0.85, "DD-r²SCAN": 1.13, "HISS": 1.42, "r²SCAN": 0.48}, "direct_multiphonon_cross_section_at_300_K_cm²": {"HSE06": 7e-18, "DD-r²SCAN": 3e-18, "HISS": 1.3e-18, "r²SCAN": 1.9e-18}, "its_range_among_the_hybrids_in_decades": 0.7, "in_HSE06": {"coupling_eV_per_u½Å": 0.023, "coupling_taken_at": "Sc_Si–V_Si(-2)", "Sommerfeld_factor_at_300_K": 0.014, "coefficient_at_300_K_cm³_per_s": 1.4e-10, "cross_section_cm²": {"150 K": 2.1e-18, "450 K": 1.1e-17}, "its_activation_energy_near_300_K_eV": 0.04}}, "hole_capture": {"reaction": "Sc_Si–V_Si(-2) + h⁺ → Sc_Si–V_Si(-1)", "centre": "attractive", "energy_released_eV": {"HSE06": 2.7, "DD-r²SCAN": 2.78, "HISS": 2.74, "r²SCAN": 2.48}, "barrier_on_the_curves_eV": {"HSE06": "over 2.5", "DD-r²SCAN": "over 2.5", "HISS": "over 2.5", "r²SCAN": "over 2.5"}, "Marcus's_barrier_eV": {"HSE06": "over 2.5", "DD-r²SCAN": "over 2.5", "HISS": "over 2.5", "r²SCAN": "over 2.5"}, "emitted_light_eV": {"HSE06": 2.29, "DD-r²SCAN": 2.37, "HISS": 2.26, "r²SCAN": 2.13}, "its_width_at_0_K_eV": {"HSE06": 0.43, "DD-r²SCAN": 0.43, "HISS": 0.47, "r²SCAN": 0.4}, "absorbed_light_that_frees_the_carrier_eV": {"HSE06": 3.11, "DD-r²SCAN": 3.19, "HISS": 3.21}, "doubts_on_the_cross_section": "In HSE06 the capture releases over three times its relaxation energy, where one vibration gives far too little, and other routes usually take over. An attractive centre often captures much faster through its hydrogen-like states.", "direct_multiphonon_cross_section_at_300_K_cm²": {"HSE06": "under 1e-24", "DD-r²SCAN": "under 1e-24", "HISS": "under 1e-24", "r²SCAN": "under 1e-24"}, "in_HSE06": {"coupling_eV_per_u½Å": 0.01, "coupling_taken_at": "Sc_Si–V_Si(-1)", "Sommerfeld_factor_at_300_K": 27.0}}, "agreement_between_methods": {"the_level_lies": {"in the gap's upper half": "HSE06, DD-r²SCAN, HISS and r²SCAN"}, "the_lower_barrier_on_the_curves_is": {"the electron's": "HSE06, DD-r²SCAN, HISS and r²SCAN"}, "the_electron's_capture_is": {"inverted": "HSE06, DD-r²SCAN and HISS", "not inverted": "r²SCAN"}, "the_hole's_capture_is": {"inverted": "HSE06, DD-r²SCAN, HISS and r²SCAN"}, "range_of_λ_among_the_hybrids_as_percent_of_its_mean": 15}, "atoms_in_HSE06": {"orbital_that_takes_the_carrier": "By Löwdin's projections at x = 0.5 and one k-point, which can make like atoms differ, it has 78% on V1 (mostly d), and 1% on the half of the atoms that is furthest from the defect.", "bonds_and_near_distances_that_change_most_Å_from_-1_to_-2": ["C1–V1 1.868 → 1.959", "C4–V1 1.998 → 2.065", "C3–V1 1.978 → 2.034", "C1–Sc1 2.120 → 2.068", "C8–Sc1 3.024 → 3.062", "C2–V1 1.969 → 2.006"], "columns": "atom | place at x = 0, in Å from the defect's middle | move to x = 1, in Å | moments at x = 0 and 1, in μB | Bader charges likewise", "nearest_atoms": ["Sc1 | 0.78 1.33 -0.02 | 0.00 0.03 0.02 | 0.00 0.02 | 1.80 1.78", "V1 | -0.78 -1.33 0.02 | 0.00 -0.01 -0.02 | 0.95 1.74 | 1.64 1.50", "C1 | 0.83 -0.68 -0.67 | 0.07 0.10 -0.01 | -0.02 0.02 | -2.37 -2.52", "C2 | -0.75 -3.20 -0.60 | -0.01 -0.05 -0.01 | 0.00 0.01 | -2.60 -2.70", "C3 | -2.39 -0.36 -0.59 | -0.04 0.03 -0.02 | 0.00 0.02 | -2.61 -2.72", "C4 | -0.77 -1.29 2.02 | 0.01 0.00 0.05 | 0.00 0.02 | -2.61 -2.72", "C5 | -0.95 2.36 -0.64 | -0.02 0.00 -0.01 | 0.00 0.00 | -2.77 -2.79", "C6 | 2.52 2.36 -0.63 | 0.01 0.00 0.00 | 0.00 0.00 | -2.77 -2.78", "C7 | 0.79 1.36 2.12 | 0.00 0.00 0.03 | 0.00 0.00 | -2.77 -2.79", "C8 | 0.78 1.36 -3.04 | 0.00 0.01 -0.02 | 0.00 0.00 | -2.84 -2.85"]}, "curves_in_HSE06": {"columns": "x | Q in u½Å | the cell's energy in eV above its own minimum, of Sc_Si–V_Si(-1) | of Sc_Si–V_Si(-2). Brackets mark a point that the curve leaves out, as one charge's electrons are changing their state there or before it, and a dash one that wasn't obtained.", "points": ["-2.62 | -1.93 | 2.608 | –", "-1.95 | -1.44 | 1.409 | (2.529)", "-1.30 | -0.96 | 0.610 | 1.710", "-0.65 | -0.48 | 0.146 | 0.866", "0.00 | 0.00 | 0.000 | 0.315", "0.25 | 0.18 | 0.021 | 0.176", "0.50 | 0.37 | 0.083 | 0.078", "0.75 | 0.55 | 0.186 | 0.019", "1.00 | 0.74 | 0.326 | 0.000", "1.67 | 1.23 | 0.883 | 0.136", "2.42 | 1.78 | 1.781 | 0.591", "3.20 | 2.36 | 3.006 | 1.388", "4.05 | 2.98 | 4.606 | 2.585"]}, "host_crystal": {"primitive_cell_Å": ["3.0779 0.0000 0.0000", "-1.5390 2.6655 0.0000", "0.0000 0.0000 10.0772"], "supercell_matrix": [[0, 4, 0], [2, -1, -1], [-5, -2, 0]], "nearest_image_Å": 12.3, "means_over_directions_in_r²SCAN": {"optical_permittivity": 6.64, "static_permittivity": 10.0, "mean_longitudinal_optical_phonon_meV": 121}, "masses_of_one_band_and_valley_in_HSE06": {"electron": {"density_of_states": 0.35, "harmonic_mean": 0.34}, "hole": {"density_of_states": 1.6, "harmonic_mean": 0.68}}}, "notes_on_the_results": {"notes_with_values_in_HSE06_unless_they_name_another_method": ["In the search for starts this pair at -2 lay above its separated parts at every Fermi level, so there it isn't bound, and would last only while they can't move."]}, "run_times": ["HSE06 relaxation and search for lower electronic states in our DFT code, 3 runs (160 atoms): 29 to 32 s each on one H100.", "HSE06 in our DFT code: both charges' relaxations, the points of both curves, and the searches for lower electronic states (160 atoms): 236 s on one H100.", "HSE06 relaxation of the perfect supercell, and band edges in the primitive cell, in our DFT code (160 atoms): 12 s on one H200.", "HSE06 electron–phonon couplings with the band edges in our DFT code (160 atoms): 148 s on one H100.", "DD-r²SCAN in our DFT code: both charges' relaxations, the points of both curves, and the searches for lower electronic states (160 atoms): 270 s on one H100.", "DD-r²SCAN relaxation of the perfect supercell, and band edges in the primitive cell, in our DFT code (160 atoms): 15 s on one H100.", "HISS in our DFT code: both charges' relaxations, the points of both curves, and the searches for lower electronic states (160 atoms): 367 s on one H100.", "HISS relaxation of the perfect supercell, and band edges in the primitive cell, in our DFT code (160 atoms): 33 s on one H200.", "r²SCAN in our DFT code: both charges' relaxations, the points of both curves, and the searches for lower electronic states (160 atoms): 1,000 s on 32 vCPUs (AMD EPYC 9755).", "r²SCAN relaxation of the perfect supercell, and band edges in the primitive cell, in our DFT code (160 atoms): 17 s on 32 vCPUs (AMD EPYC)."]}